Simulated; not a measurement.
{"formula": "Rb2GeOSe2", "space_group": "C2/m", "property": "band gap under pressure", "method": {"name": "r²SCAN+rVV10, from cells of slightly less and more volume with the shape and atoms relaxed, at 0 K", "program": "dft", "known_error": "In our tests of r²SCAN on nine mostly stiff crystals without moments, the gap's dE/d ln V was on average 1.0 eV from the measured one and its dE/dP 7 meV per GPa, though a soft crystal's error per GPa can be many times that."}, "notes": ["The remaining notes are on the crystal's structure and ground state.", "The gap in r²SCAN+rVV10 is typically 20 to 30% too narrow, by our tests."], "caution": "Some of these results are doubtful; see the notes after them.", "structure": {"cell": {"a": 14.153, "b": 6.786, "c": 9.858, "beta": 130.78}, "sites": [["Rb", "4i", 0.0677, 0, 0.309], ["Rb", "4i", 0.2962, 0, 0.187], ["Ge", "4i", 0.3923, 0, 0.8322], ["O", "4g", 0, 0.3112, 0], ["Se", "4i", 0.2031, 0, 0.7631], ["Se", "4i", 0.3924, 0, 0.6006]], "relaxed_in": "r²SCAN+rVV10", "starting_structure": "a calculated one, made by putting other elements into a structure from the Materials Project or the Crystallography Open Database and relaxing it with the learned potential PET-OMat"}, "values": {"gap_slope_with_pressure_meV_per_GPa": 38.2, "gap_slope_with_log_volume_eV": -0.51, "least_direct_gap_slope_with_log_volume_eV": -0.9, "hydrostatic_bulk_modulus_GPa": 13.3}, "ground_state": {"method": "r²SCAN+rVV10", "program": "dft", "energy_above_hull_meV_per_atom": 34, "band_gap_eV": 2.69, "magnetic_order": "none"}, "notes_on_the_results": {"notes": ["With 2% less and more volume (steps of 0.02 in ln V), and the shape and atoms relaxed, the pressure changes by +0.27 and −0.26 GPa, which is a bulk modulus of 13.3 GPa. Each 1% of volume changes a by 0.44%, b by 0.29% and c by 0.21%, and the angles too.", "The r²SCAN+rVV10 gap changes by +8 meV when squeezed and by −12 meV when stretched, so dE/d ln V is −0.51 eV and dE/dP is 38.2 meV per GPa.", "The least direct gap changes by +18 meV when squeezed and by −18 meV when stretched, so its dE/d ln V is −0.90 eV and its dE/dP is 67.9 meV per GPa.", "In this method a strain lowers the structure's energy, so it is mechanically unstable, and these results are for it with its symmetry kept.", "A slope of under 1 eV in the volume is within the method's error, so even its sign is unsure."]}, "run_times": {"this_property": ["r²SCAN+rVV10 relaxation in a fixed cell, 9 runs (12 atoms, 120 k-points): from 18 s (1 step) to 46 s (4 steps) on 16 vCPUs (Intel Xeon), summing to 4.2 min.", "r²SCAN+rVV10 single point with band energies, 3 runs (12 atoms, 36 k-points, bands at 29 k-points): 8 to 12 s each on 16 vCPUs (Intel Xeon), summing to 29 s.", "Together these used 75 vCPU-minutes."]}}